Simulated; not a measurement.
{"formula": "CdBeTe2", "space_group": "Cm", "property": "band gap", "method": {"name": "HSE06, without phonons or spin–orbit coupling, but for the values that name the coupling", "program": "dft", "known_error": "In our tests on 150 semiconductors to which it gave 1 to 4 eV, HSE06 missed the measured gap by 0.3 eV on average, and was up to about 1 eV too narrow in ionic ones."}, "notes": ["The change that spin–orbit coupling makes to the gap is from HSE06 made self-consistent with it.", "In our tests on 16 gaps under 4 eV, HSE06 with the coupling was 0.2 eV narrower than measured on average, and it can be 1 eV narrower in an ionic crystal."], "structure": {"cell": {"a": 14.109, "b": 4.234, "c": 7.558, "beta": 98.94}, "sites": [["Cd", "2a", 0, 0, 0], ["Cd", "2a", 0.2404, 0, 0.7276], ["Be", "2a", 0.4896, 0, 0.4739], ["Be", "2a", 0.7484, 0, 0.2456], ["Te", "2a", 0.2011, 0, 0.0803], ["Te", "2a", 0.4409, 0, 0.7684], ["Te", "2a", 0.665, 0, 0.5077], ["Te", "2a", 0.9244, 0, 0.3226]], "relaxed_in": "r²SCAN+rVV10", "starting_structure": "a calculated one from the Alexandria database"}, "values": {"band_gap_eV": 2.48, "gap_type": "direct", "valence_top_at": "Γ", "conduction_bottom_at": "Γ", "least_direct_gap_eV": 2.48, "band_gap_with_spin_orbit_eV": 2.26, "least_direct_gap_with_spin_orbit_eV": 2.26}, "ground_state": {"method": "r²SCAN+rVV10", "program": "dft", "energy_above_hull_meV_per_atom": 38, "band_gap_eV": 2.1, "band_gap_with_spin_orbit_eV": 1.9, "magnetic_order": "none"}, "notes_on_the_results": {"notes": ["The remaining notes are on the crystal's structure and ground state.", "Another structure of this formula, one built by analogy in space group I-42d, lies 20 meV per atom below the crystal."]}, "run_times": {"this_property": ["HSE06 single point with band energies (8 atoms, 48 k-points, bands at 1 k-point): 33 s on 16 vCPUs (AMD EPYC).", "HSE06 single point (8 atoms, 16 k-points): 11 s on 16 vCPUs (AMD EPYC).", "HSE06+SOC single point (8 atoms, 16 k-points): 45 s on 16 vCPUs (AMD EPYC).", "Together these used 24 vCPU-minutes."]}}